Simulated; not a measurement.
{"formula": "Zn3TeSe2", "space_group": "Cc", "property": "piezoelectric response", "method": {"name": "r²SCAN+rVV10, from the Berry phases and stresses of strained cells, the Born charges and the vibrations at Γ, at 0 K, with the response to a field in r²SCAN", "program": "dft", "known_error": "In our tests of r²SCAN on three crystals like wurtzite, d₃₃ was 2 to 20% from the measured one, and a soft crystal's coefficients, or those whose electrons' and atoms' parts largely cancel, can be much further off."}, "notes": ["The coefficients are the independent ones of one domain, in Voigt's notation, with x along a and y in the plane of a and b. e is for a held strain, and d for a free crystal.", "The values leave out spin–orbit coupling.", "The remaining notes are on the crystal's structure and ground state.", "The gap in r²SCAN+rVV10 is typically 20 to 30% too narrow, by our tests.", "With spin–orbit coupling a gap in r²SCAN+rVV10 is usually too narrow, so it needn't be nearer the real one than the gap without."], "caution": "Some of these results are doubtful; see the notes after them.", "structure": {"cell": {"a": 7.088, "b": 12.278, "c": 7.086, "beta": 109.43}, "sites": [["Zn", "4a", 0, 0.0824, 0], ["Zn", "4a", 0.0215, 0.2409, 0.5016], ["Zn", "4a", 0.0264, 0.4066, 0.0202], ["Te", "4a", 0.3911, 0.0853, 0.1315], ["Se", "4a", 0.39, 0.2541, 0.6326], ["Se", "4a", 0.3912, 0.4172, 0.1319]], "relaxed_in": "r²SCAN+rVV10", "starting_structure": "a calculated one from the Alexandria database"}, "values": {"largest_longitudinal_e_C_per_m2": 0.01, "largest_longitudinal_d_pC_per_N": 0.1, "largest_shear_d_pC_per_N": 0.2, "size_of_hydrostatic_d_pC_per_N": 0.1, "largest_longitudinal_g_mV_m_per_N": 0.9, "largest_thickness_coupling_k2_percent": 0.0, "largest_shear_thickness_coupling_k2_percent": 0.0, "largest_clamped_film_e31f_C_per_m2": 0.01, "largest_harvesting_figure_GPa": 0.0, "e_C_per_m2": {"e11": 0.0, "e12": 0.0, "e13": -0.01, "e15": 0.0, "e24": 0.0, "e26": 0.0, "e31": 0.01, "e32": 0.0, "e33": 0.01, "e35": 0.0}, "d_pC_per_N": {"d11": 0.0, "d12": 0.0, "d13": 0.0, "d15": -0.1, "d24": 0.2, "d26": 0.0, "d31": 0.0, "d32": 0.0, "d33": 0.0, "d35": -0.1}, "elastic_constants_GPa": {"C11": 107, "C12": 43.5, "C13": 35.9, "C22": 106, "C23": 36.2, "C33": 113, "C44": 24.5, "C55": 24.3, "C66": 31.6, "C15": 10.0, "C25": -10.0, "C35": -0.2, "C46": -10.1}}, "ground_state": {"method": "r²SCAN+rVV10", "program": "dft", "energy_above_hull_meV_per_atom": 14, "magnetic_order": "none"}, "notes_on_the_results": {"notes": ["The longitudinal e is largest in size along (x, y, z) = (−0.35, −0.35, 0.87), at +0.01 C/m². Of that, +0.21 comes from the electrons with the atoms held, and −0.20 from the atoms' shifts, to which the vibration at 199 cm⁻¹ (50% Zn and 48% Se, by kinetic energy) gives −0.10.", "A plate's most nearly longitudinal thickness vibration has a coupling k² of under 0.1%, however the plate is cut. A shear thickness vibration's k² is under 0.1% in any cut.", "In a film that its substrate holds in the plane, the transverse coefficient e₃₁,f, which is the charge on its faces for a stretch in the plane, is up to 0.01 C/m² in size, with the film's normal along (x, y, z) = (−0.96, 0.00, 0.26). The harvesting figure e₃₁,f²/ε is under 0.1 GPa.", "In size, the largest longitudinal d is 0.1 pC/N, along (x, y, z) = (−0.19, 0.69, 0.70). The largest voltage coefficient g of a plate with electrodes on its faces, which is d over the free crystal's permittivity, both along its normal, is 0.9 mV m/N, along (x, y, z) = (−0.19, 0.69, 0.70). The largest shear coefficient of any cut is 0.2 pC/N in size, with the field along b, and the shear in a plane that contains the field. The hydrostatic coefficient, which is the polarisation that an equal pressure on all sides gives, is 0.1 pC/N in size.", "No total e here reaches 0.1 C/m², and two programs' values can differ by 0.02 C/m², so e and the figures that follow from it are rough."]}, "run_times": {"this_property": ["r²SCAN+rVV10 finite-difference Γ-point phonons with their ground state (12 atoms, 60 k-points): 3.9 min on 16 vCPUs (AMD EPYC).", "r²SCAN DFPT permittivity and Born charges with their ground state (12 atoms, 60 k-points, 6×6×6 k-mesh for the density and further k-points of its own for the field's response): 2.1 min on 16 vCPUs (AMD EPYC).", "r²SCAN+rVV10 single point with Berry-phase polarisation, 9 runs (12 atoms, 5×5×5 k-mesh): 56 to 93 s each on 16 vCPUs (AMD EPYC), summing to 11 min.", "Together these used 4.4 vCPU-hours."]}}